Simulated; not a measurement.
{"formula": "Cu3CrS4", "space_group": "I-42m", "property": "electric field gradients and quadrupole couplings", "method": {"name": "r²SCAN", "program": "dft", "known_error": "In our tests on 74 crystals, none a known magnet or with a U, 83 quadrupole couplings lay typically 10% from the measured ones, but small ones can be far off, and in four salts with nearly degenerate d orbitals Fe's Mössbauer splittings were mostly 1.6 to 3 times too large."}, "notes": ["The gradients are for atoms at rest. Vzz is the tensor's principal value of largest size. A coupling is the size of eQVzz/h, for the isotope's tabulated quadrupole moment Q (Stone, IAEA, INDC(NDS)-0833, 2021). A site's number counts its element's sites in the structure's order.", "The gradients are those of the magnetic state, whose order, uneven filling of the orbitals or slight distortion can give a site a gradient or an asymmetry that the structure's symmetry forbids. Where it makes a site's atoms differ, the largest is given. An NQR line leaves out the hyperfine field of that order, which would split it.", "The remaining notes are on the crystal's structure and ground state.", "Without a U, r²SCAN can turn an insulating sulfide or selenide with moments into a metal, as r²SCAN did GaV₄S₈ in our tests, though most such metals had no gap in HSE06 either.", "r²SCAN can give a metal moments that are too large, or that the real one lacks, and can choose the wrong order."], "caution": "Some of these results are doubtful; see the notes after them.", "structure": {"cell": {"a": 5.22, "c": 10.332}, "sites": [["Cu", "2a", 0, 0, 0], ["Cu", "4d", 0, 0.5, 0.25], ["Cr", "2b", 0, 0, 0.5], ["S", "8i", 0.2432, 0.2432, 0.3773]], "relaxed_in": "r²SCAN", "starting_structure": "a calculated one from the Alexandria database"}, "values": {"sites": {"Cu1": {"Vzz_1e21_V_per_m2": 2.01, "asymmetry": 0.0, "Vzz_axis": "along c", "isotope": "63Cu", "quadrupole_coupling_size_MHz": 10.7, "highest_NQR_line_MHz": 5.35}, "Cu2": {"Vzz_1e21_V_per_m2": -0.8, "asymmetry": 0.0, "Vzz_axis": "along c", "isotope": "63Cu", "quadrupole_coupling_size_MHz": 4.23, "highest_NQR_line_MHz": 2.12}, "Cr": {"Vzz_1e21_V_per_m2": -0.13, "asymmetry": 0.0, "isotope": "53Cr", "quadrupole_coupling_size_MHz": 0.46, "highest_NQR_line_MHz": 0.23}, "S": {"Vzz_1e21_V_per_m2": 0.68, "asymmetry": 0.25, "isotope": "33S", "quadrupole_coupling_size_MHz": 1.14, "highest_NQR_line_MHz": 0.575}}}, "ground_state": {"method": "r²SCAN", "program": "dft", "energy_above_hull_meV_per_atom": 55, "magnetic_order": "ferromagnetic"}, "notes_on_the_results": {"notes": ["By Löwdin's projections, Cu1's d orbitals hold 9.67 electrons, and dxy + dx²−y² − (dxz + dyz)/2 − dz² is 0.00, with z along the axis of Vzz; Cu2's d orbitals hold 9.66 electrons, and dxy + dx²−y² − (dxz + dyz)/2 − dz² is −0.01, with z along the axis of Vzz. These counts move charge from anions to cations, so they compare only between sites with like neighbours, and to about 0.03 electron. A positive imbalance makes Vzz more positive, but uneven p orbitals, which aren't counted, often outweigh it.", "At Cr and S, a coarser mesh of k-points may change the gradient by up to a quarter, or by 0.04 × 10²¹ V/m² where it is small.", "The remaining notes are on the crystal's structure and ground state.", "Another structure of this formula, one built by analogy with a form of Cu₃VS₄, in space group P-43m, lies 9 meV per atom below the crystal."]}, "run_times": {"this_property": ["r²SCAN single point with electric field gradients, 2 runs (8 atoms, spin-polarised): 26 s (1,600 k-points) and 1.7 min (3,200 k-points) on 16 vCPUs.", "r²SCAN single point (8 atoms, 784 k-points, spin-polarised): 2.4 min on 4 vCPUs (Intel Xeon).", "Together these used 43 vCPU-minutes."]}}